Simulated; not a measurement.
{"formula": "TlIrF6", "space_group": "R-3m", "property": "magnetic ground state among collinear orders", "method": {"name": "r²SCAN", "program": "dft", "known_error": "On insulators without a U in our tests, it told rightly whether a magnet has a net moment or is an antiferromagnet in 124 of 135, missed measured ordered moments by 0.4 μB on average, and gave an order to 9 of 22 that really have none. Its competing phases and elements may have used any of our builds. Put on one zero, their energies agreed within 0.13 meV per atom in nine of ten, but about one magnetic run in fifty ended in another state."}, "notes": ["The moments are spins alone, and a site's is that within a sphere whose radius is about 0.4 of its atom's shortest bond. That holds only a third to three quarters of a 4d or 5d ion's spin.", "The values with spin–orbit coupling rest on a further run, with no atom moved and the spins started along c. All the others leave it out.", "The ground state's two gaps alone don't show whether spin–orbit coupling has inverted the bands.", "The magnetic orders were compared without spin–orbit coupling, which is strong on Ir, and can change which is lowest."], "caution": "Some of these results are doubtful; see the notes after them.", "structure": {"cell": {"a": 7.703, "c": 7.561}, "sites": [["Tl", "3a", 0, 0, 0], ["Ir", "3b", 0, 0, 0.5], ["F", "18h", 0.1138, 0.8862, 0.6492]], "relaxed_in": "r²SCAN", "starting_structure": "a calculated one, made by putting other elements into a structure from the Materials Project or the Crystallography Open Database and relaxing it with the learned potential PET-OMat"}, "values": {"magnetic_order": "antiferromagnetic", "kind_of_order_is_decided_in_this_method": true, "net_moment_μB_per_formula_unit": 0.0, "site_moments_μB": {"Ir": [0.9, -0.9], "F": [0.1, -0.1]}, "with_spin_orbit": {"sizes_of_spin_moments_μB": {"Ir": 0.77}}, "without_it_on_the_same_k_points": {"sizes_of_spin_moments_μB": {"Ir": 0.9}}, "list_of_orders": [{"order": "parallel spins", "energy_meV_per_magnetic_atom": 0}, {"order": "the ground state's order (spins opposed in 2/3 of the Ir–Ir pairs at 5.13 Å)", "energy_meV_per_magnetic_atom": 0.1}, {"order": "spins opposed in 1/3 of the Ir–Ir pairs at 5.13 Å", "energy_meV_per_magnetic_atom": 0.2}, {"order": "spins opposed in all of the Ir–Ir pairs at 5.13 Å", "energy_meV_per_magnetic_atom": 0.2}]}, "ground_state": {"method": "r²SCAN", "program": "dft", "energy_above_hull_meV_per_atom": 0}, "notes_on_the_results": {"notes": ["By their coarse meshes of k-points, the list's energies can be several meV off.", "Spins are opposed in 2/3 of the Ir–Ir pairs at 5.11 Å and in 2/3 at 6.72 Å. The spins form alternating (110) layers, 3.9 Å apart.", "This is the lowest state found from six collinear starts. The list's distances and energies, per Ir, are from rougher runs with fewer k-points, on the structure to which parallel spins first relaxed. With the two compared states relaxed and with the full k-points, this state lies 5.4 meV per Ir below parallel spins. The list leaves out further states, from +0.7 up.", "Parallel spins gain 12.4 meV per Ir by a distortion that changes the crystal's symmetry, to which an opposed order led, and the comparison allows for that.", "In its magnetic order, a distortion strains the crystal by up to 1.6% and shifts atoms by up to 0.03 Å, which is averaged out in the structure that is given.", "Without a U, the gap in r²SCAN of a compound with moments on an open d shell can be several times too narrow."]}}